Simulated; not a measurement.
{"formula": "Na2BaHgF8", "space_group": "P2/m", "property": "effective masses", "method": {"name": "r²SCAN without spin–orbit coupling or phonons, as the bare bands' conductivity masses, averaged over each edge's carriers at 300 K", "program": "The DFT code and BoltzTraP2 26.3.1"}, "notes": ["A carrier's mass is the harmonic mean over directions.", "The distance to the next band is the least at one k-point, among the states within 0.1 eV of the edge.", "The moments are held in their order, which a real crystal may have lost at 300 K. Another order, even of nearly the same energy, can halve or double a heavy mass.", "Values are capped at 50 mₑ. A heavier mass is only rough, and the interpolation's noise can make it far too light.", "The remaining notes are on the crystal's structure and ground state.", "r²SCAN can choose the wrong magnetic order, or give one to a crystal that really has none."], "caution": "Some of these results are doubtful; see the notes after them.", "structure": {"cell": {"a": 4.291, "b": 7.793, "c": 5.541, "beta": 94.64}, "sites": [["Na", "2i", 0, 0.2522, 0], ["Ba", "1g", 0.5, 0, 0.5], ["Hg", "1h", 0.5, 0.5, 0.5], ["F", "2m", 0.0186, 0, 0.7639], ["F", "2n", 0.089, 0.5, 0.2701], ["F", "4o", 0.4229, 0.2956, 0.7388]], "relaxed_in": "r²SCAN", "starting_structure": "a calculated one from the Alexandria database"}, "values": {"electron_mass_mₑ": 32, "electron_masses_by_direction_mₑ": {"along b": 16, "along a": 37, "normal to the ab plane": "over 50"}, "electron_density_of_states_mass_mₑ": 12, "effective_density_of_conduction_states_at_300_K_per_cm3": 1e+21, "distance_to_the_next_conduction_band_of_its_spin_eV": 0.2, "hole_mass_mₑ": 3.2, "hole_masses_by_direction_mₑ": {"at 3° from c": 1.1, "at 3° from the normal to the bc plane": 19, "along b": "over 50"}, "hole_density_of_states_mass_mₑ": 8.0, "effective_density_of_valence_states_at_300_K_per_cm3": 5.7e+20, "distance_to_the_next_valence_band_of_its_spin_eV": 0.12}, "ground_state": {"method": "r²SCAN", "program": "dft", "energy_above_hull_meV_per_atom": 60, "magnetic_order": "antiferromagnetic"}, "notes_on_the_results": {"notes": ["Electrons: 16.3 mₑ along b, 37.4 along a and 210 normal to the ab plane, with a harmonic mean of 32.4. Their density-of-states mass, with all bands and valleys, is 11.9 mₑ. At the edge's own wavevector, the next band of its spin lies 0.26 eV higher. Among the states within 0.1 eV of the edge, that vertical distance falls to about 0.20 eV.", "Holes: 1.13 mₑ at 3° from c, 19.2 at 3° from the normal to the bc plane and 330 along b, with a harmonic mean of 3.20. Their density-of-states mass, with all bands and valleys, is 8.01 mₑ. At the edge's own wavevector, the next band of its spin lies 0.31 eV lower. Among the states within 0.1 eV of the edge, that vertical distance falls to about 0.12 eV.", "The gap of these bands, 0.12 eV, is well under HSE06's, 1.15, so their edges may be other states than the real ones, or have other shapes.", "The magnetic cell is twice as large as the crystal's primitive cell. That folds the bands, so the next band can be the same one, brought from another wavevector.", "The remaining notes are on the crystal's structure and ground state.", "In r²SCAN, a gap as narrow as this crystal's is often half the real one, or less."], "on_the_method": {"known_error": "We have no test on magnets or on bands as narrow as its electrons' and holes', whose masses depend strongly on the functional, and whose real carriers often hop as small polarons."}}, "run_times": {"this_property": ["r²SCAN single point with band energies, 6 runs (24 atoms, 270 k-points, spin-polarised): from 58 s (bands at 34 k-points) to 1.9 min (bands at 320 k-points) on 16 vCPUs (Intel Xeon), summing to 9.5 min.", "BoltzTraP2, band interpolation and Boltzmann transport (24 atoms, 12 bands, 589 irreducible k-points): 21 s on 4 vCPUs (AMD EPYC).", "Together these used 2.6 vCPU-hours."]}}